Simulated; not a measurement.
{"material": "MoS₂ on MoO₃", "family": "stacked monolayers of unlike semiconductors", "design": {"first": "MoO3", "second": "MoS2"}, "what": "The band offsets of one monolayer on another. The barrier for an electron is the second sheet's conduction edge less the first's, and for a hole the first's valence edge less the second's. Where a sheet's two faces are of different elements, the one named last faces the other sheet. A polar sheet's free structure may be given either way up. No sheet's stability was tested. Structures are Cartesian, in Å.", "method": "The programs are VASP 6.6.1 (our patched build r9) and our DFT code, both without spin polarisation. Each free sheet is relaxed in r²SCAN+rVV10 in VASP, within its structure type, after a rough relaxation in PBEsol. Its band edges against the vacuum are from HSE06 in VASP, plus a shift by spin–orbit coupling. Its r²SCAN edges, which are given for comparison, are also VASP's, without the coupling. For MoO₃, the spin–orbit shift is from r²SCAN in VASP. For MoS₂, the spin–orbit shift is from r²SCAN in VASP. A slightly strained common cell gives the spacing, the binding and the dipole that joining makes, which is added to the offsets. The stack is relaxed in r²SCAN+rVV10 in VASP, with no dipole correction, and then in our DFT code, with a dipole correction, to forces of 0.03 eV/Å. Its binding and dipole are from single points in r²SCAN+rVV10 in our DFT code, with a dipole correction and without spin–orbit coupling. The common cell stands for a twisted or incommensurate stack, on which the spacing and binding depend. The sheets' mixing of states and screening of each other are left out, as are excitons, and an alloy is one ordered cell. The check against measurements used only VASP, with spin–orbit shifts from r²SCAN, so the steps in our DFT code are untested against measurement.", "check_against_measurements": {"summary": "No barrier for electrons was scored against a measurement in this family. Five between dichalcogenides of Mo, W or Pt were missed by 0.07 eV on average (Baranowski 2017, Li 2021, Catanzaro 2023, Zhao 2024, Zhang 2025). The one that was found for another sheet, from MoS₂ into BN, is converted from two measurements for holes that disagree (Xing 2020, Huberich 2026), and the calculation is 1.3 eV under their mean. The barrier for holes failed its check, mostly through doubtful measurements that it missed by up to 2.8 eV, as from WSe₂ into SnS₂ (Zribi 2019). It was 0.4 to 0.5 eV too small into BN from three dichalcogenides (Ulstrup 2019, Sushko 2020, Magorrian 2022), and 0.4 too large from MoSe₂ into PbI₂ (Xiao 2020). From WS₂ into GaS it is 0.97 eV, against 0.58 for stoichiometric GaS and 0.92 for a sulphur-poor film (Lu 2021). The least change below is a guess from those misses. No binding energy was checked.", "properties": {"barrier for electrons": {"bar": "unchecked", "least_change_taken_as_resolved": "0.6 eV"}}, "failed": {"barrier for holes": "an error in a change of 1.12 eV, against a bar of 0.35 and 1.07 for predicting no change, mostly through three doubtful measurements among nine"}}, "caution": "Some of these results are doubtful; see the notes after them.", "first": {"name": "MoO3", "formula": "MoO3", "structure_type": "a double layer of distorted octahedra, as in α-MoO₃", "edges_against_the_facing_vacuum_eV": {"r2SCAN": {"valence": -8.872, "conduction": -6.752}, "HSE06": {"valence": -9.577, "conduction": -6.537}, "HSE06_with_spin_orbit_shift": {"valence": -9.576, "conduction": -6.539}}, "edges_in_this_cell's_zone": ["1.18 Å⁻¹ from Γ", "Γ"], "gap_eV": 3.037, "least_direct_gap_eV": 4.009, "vacuum_rise_from_far_to_facing_side_eV": 0.0, "before_relaxing": {"symbols": ["Mo", "O", "Mo", "O", "O", "O", "O", "O"], "cell": [[3.697, 0.0, 0.0], [0.0, 3.962, 0.0], [0.0, 0.0, 20.131664]], "positions": [[2.77275, 0.33677, 8.661814], [0.92425, 0.007528, 9.180178], [0.92425, 3.62523, 11.46985], [2.77275, 2.064598, 8.844766], [2.77275, 3.954472, 10.951486], [2.77275, 0.137878, 7.0], [0.92425, 1.897402, 11.286898], [0.92425, 3.824122, 13.131664]]}, "relaxed": {"symbols": ["Mo", "O", "Mo", "O", "O", "O", "O", "O"], "cell": [[3.667456, 0.0, 0.0], [0.0, 3.869042, 0.0], [0.0, 0.0, 20.28206]], "positions": [[2.750592, 0.274775, 8.664203], [0.916864, -0.008938, 9.208297], [0.916864, 3.594267, 11.617857], [2.750592, 2.016158, 8.907347], [2.750592, 3.877981, 11.073763], [2.750592, 0.137894, 7.0], [0.916864, 1.852884, 11.374713], [0.916864, 3.731148, 13.28206]]}}, "second": {"name": "MoS2", "formula": "MoS2", "structure_type": "trigonal prisms, like MoS₂", "edges_against_the_facing_vacuum_eV": {"r2SCAN": {"valence": -6.111, "conduction": -4.344}, "HSE06": {"valence": -6.361, "conduction": -4.207}, "HSE06_with_spin_orbit_shift": {"valence": -6.286, "conduction": -4.212}}, "edges_in_this_cell's_zone": ["K", "K"], "gap_eV": 2.074, "least_direct_gap_eV": 2.074, "vacuum_rise_from_far_to_facing_side_eV": 0.0, "before_relaxing": {"symbols": ["S", "Mo", "S"], "cell": [[3.1571, 0.0, 0.0], [-1.57855, 2.734129, 0.0], [0.0, 0.0, 17.153204]], "positions": [[-0.0, 1.822753, 7.0], [0.0, 0.0, 8.576602], [-0.0, 1.822753, 10.153204]]}, "relaxed": {"symbols": ["S", "Mo", "S"], "cell": [[3.174149, 0.0, 0.0], [-1.587075, 2.748894, 0.0], [0.0, 0.0, 17.111484]], "positions": [[-0.0, 1.832596, 7.0], [-0.0, 0.0, 8.555742], [-0.0, 1.832596, 10.111484]]}}, "alignment": "type II or III, which this method doesn't settle. In the free sheets the conduction edge of MoO₃ is 0.25 eV below the valence edge of MoS₂, and with the dipole it is 0.49 eV above", "barriers_from_first_into_second_eV": {"electron": 1.582, "hole": -2.546}, "stack": {"principal_strains": [[0.0045, -0.0209], [0.0223, -0.0044]], "spacing_A": 2.916, "rigid_binding_meV_per_A2": 11.37, "rise_of_second_sheet_by_the_dipole_eV": -0.745, "before_relaxing": {"symbols": ["Mo", "O", "Mo", "O", "O", "O", "O", "O", "Mo", "O", "Mo", "O", "O", "O", "O", "O", "Mo", "O", "Mo", "O", "O", "O", "O", "O", "Mo", "O", "Mo", "O", "O", "O", "O", "O", "Mo", "O", "Mo", "O", "O", "O", "O", "O", "Mo", "O", "Mo", "O", "O", "O", "O", "O", "Mo", "O", "Mo", "O", "O", "O", "O", "O", "S", "Mo", "S", "S", "Mo", "S", "S", "Mo", "S", "S", "Mo", "S", "S", "Mo", "S", "S", "Mo", "S", "S", "Mo", "S", "S", "Mo", "S", "S", "Mo", "S", "S", "Mo", "S", "S", "Mo", "S"], "cell": [[8.481, 0.0, 0.0], [0.91082, 11.518253, 0.0], [0.0, 0.0, 26.444544]], "positions": [[3.560456, 7.287732, 8.664203], [4.03937, 9.053858, 9.208297], [7.303171, 7.521451, 11.617857], [5.137809, 6.54714, 8.907347], [6.824257, 5.755325, 11.073763], [3.436468, 7.345947, 7.0], [5.725817, 8.262043, 11.374713], [7.427158, 7.463236, 13.28206], [7.065053, 5.642268, 8.664203], [7.543967, 7.408393, 9.208297], [2.326768, 5.875986, 11.617857], [8.642406, 4.901675, 8.907347], [1.847854, 4.10986, 11.073763], [6.941065, 5.700482, 7.0], [0.749414, 6.616579, 11.374713], [2.450755, 5.817772, 13.28206], [2.08865, 3.996803, 8.664203], [2.567564, 5.762928, 9.208297], [5.831365, 4.230521, 11.617857], [3.666003, 3.25621, 8.907347], [5.352451, 2.464396, 11.073763], [1.964662, 4.055017, 7.0], [4.254012, 4.971114, 11.374713], [5.955352, 4.172307, 13.28206], [5.593247, 2.351338, 8.664203], [6.072161, 4.117463, 9.208297], [0.854962, 2.585056, 11.617857], [7.1706, 1.610745, 8.907347], [0.376048, 0.818931, 11.073763], [5.469259, 2.409552, 7.0], [7.758609, 3.325649, 11.374713], [0.978949, 2.526842, 13.28206], [0.616844, 0.705873, 8.664203], [1.095758, 2.471998, 9.208297], [4.359559, 0.939591, 11.617857], [3.105017, 11.483534, 8.907347], [4.791466, 10.691719, 11.073763], [0.492857, 0.764087, 7.0], [2.782206, 1.680184, 11.374713], [4.483546, 0.881377, 13.28206], [5.032261, 10.578662, 8.664203], [4.600355, 0.826534, 9.208297], [8.774976, 10.81238, 11.617857], [6.609615, 9.838069, 8.907347], [8.296063, 9.046255, 11.073763], [4.908274, 10.636876, 7.0], [6.286803, 0.034719, 11.374713], [8.898964, 10.754166, 13.28206], [8.536858, 8.933197, 8.664203], [9.015773, 10.699322, 9.208297], [3.798573, 9.166915, 11.617857], [1.633212, 8.192605, 8.907347], [3.31966, 7.40079, 11.073763], [8.412871, 8.991411, 7.0], [2.22122, 9.907508, 11.374713], [3.922561, 9.108701, 13.28206], [6.571213, 7.848836, 19.444544], [7.223217, 9.594026, 17.888802], [6.571213, 7.848836, 16.33306], [7.093808, 4.707494, 19.444544], [7.745811, 6.452684, 17.888802], [7.093808, 4.707494, 16.33306], [7.616402, 1.566152, 19.444544], [8.268406, 3.311342, 17.888802], [7.616402, 1.566152, 16.33306], [3.570015, 8.89595, 19.444544], [4.222018, 10.64114, 17.888802], [3.570015, 8.89595, 16.33306], [4.09261, 5.754608, 19.444544], [4.744613, 7.499798, 17.888802], [4.09261, 5.754608, 16.33306], [4.615204, 2.613266, 19.444544], [5.267207, 4.358456, 17.888802], [4.615204, 2.613266, 16.33306], [6.048619, 10.990178, 19.444544], [5.789802, 1.217114, 17.888802], [6.048619, 10.990178, 16.33306], [1.091411, 6.801722, 19.444544], [1.743415, 8.546912, 17.888802], [1.091411, 6.801722, 16.33306], [1.614006, 3.66038, 19.444544], [2.266009, 5.40557, 17.888802], [1.614006, 3.66038, 16.33306], [2.1366, 0.519038, 19.444544], [2.788604, 2.264228, 17.888802], [2.1366, 0.519038, 16.33306], [9.049817, 9.943064, 19.444544], [0.31, 0.17, 17.888802], [9.049817, 9.943064, 16.33306]]}, "relaxed": {"symbols": ["Mo", "O", "Mo", "O", "O", "O", "O", "O", "Mo", "O", "Mo", "O", "O", "O", "O", "O", "Mo", "O", "Mo", "O", "O", "O", "O", "O", "Mo", "O", "Mo", "O", "O", "O", "O", "O", "Mo", "O", "Mo", "O", "O", "O", "O", "O", "Mo", "O", "Mo", "O", "O", "O", "O", "O", "Mo", "O", "Mo", "O", "O", "O", "O", "O", "S", "Mo", "S", "S", "Mo", "S", "S", "Mo", "S", "S", "Mo", "S", "S", "Mo", "S", "S", "Mo", "S", "S", "Mo", "S", "S", "Mo", "S", "S", "Mo", "S", "S", "Mo", "S", "S", "Mo", "S"], "cell": [[8.481, 0.0, 0.0], [0.91082, 11.518253, 0.0], [0.0, 0.0, 26.410111]], "positions": [[3.666654, 7.336827, 8.691826], [4.128655, 9.104564, 9.271771], [7.42256, 7.56088, 11.704469], [5.238736, 6.600211, 8.936416], [6.930221, 5.796063, 11.138113], [3.537593, 7.394638, 7.032038], [5.844126, 8.30355, 11.477307], [7.571556, 7.505952, 13.368227], [7.17103, 5.696155, 8.691077], [7.633857, 7.461078, 9.282496], [2.435025, 5.912816, 11.706543], [8.742517, 4.956923, 8.93156], [1.9512, 4.150842, 11.125565], [7.043527, 5.766487, 7.03163], [0.859877, 6.657094, 11.459052], [2.53981, 5.846239, 13.373007], [2.193346, 4.052734, 8.681826], [2.657213, 5.817107, 9.274626], [5.929971, 4.263707, 11.696641], [3.764801, 3.312944, 8.918838], [5.456088, 2.508039, 11.093826], [2.063204, 4.125855, 7.02264], [4.354258, 5.012769, 11.462047], [6.021682, 4.165446, 13.361415], [5.698017, 2.406864, 8.672353], [6.16193, 4.173463, 9.26294], [0.958153, 2.616946, 11.690667], [7.268394, 1.665973, 8.909784], [0.484868, 0.865018, 11.076606], [5.567594, 2.480778, 7.012926], [7.859443, 3.3619, 11.475054], [1.077021, 2.505425, 13.353358], [0.722522, 0.757723, 8.672768], [1.185363, 2.528155, 9.251903], [4.467969, 0.980467, 11.686551], [3.202973, 11.533721, 8.909828], [4.906317, 10.741314, 11.090279], [0.588045, 0.821835, 7.013062], [2.887831, 1.717795, 11.456009], [4.597673, 0.920733, 13.351399], [5.13885, 10.625649, 8.677391], [4.688965, 0.880152, 9.238965], [8.885499, 10.863999, 11.686894], [6.709215, 9.885506, 8.919121], [8.411238, 9.097149, 11.124591], [5.000891, 10.670733, 7.017526], [6.394169, 0.080871, 11.449069], [9.025982, 10.859128, 13.351237], [8.643514, 8.978987, 8.685615], [9.104182, 10.749989, 9.248902], [3.916421, 9.216452, 11.691986], [1.734147, 8.242273, 8.932263], [3.429898, 7.448391, 11.139039], [8.509885, 9.021377, 7.025648], [2.334613, 9.956215, 11.475534], [4.084907, 9.199334, 13.353622], [6.393075, 7.7737, 19.379684], [7.04566, 9.508285, 17.826809], [6.382583, 7.76829, 16.29181], [6.920314, 4.620801, 19.366343], [7.573076, 6.37034, 17.833509], [6.924214, 4.64289, 16.282111], [7.435861, 1.485785, 19.344837], [8.098852, 3.227412, 17.810681], [7.439979, 1.4902, 16.252636], [3.391273, 8.826839, 19.37695], [4.045768, 10.555874, 17.813087], [3.379944, 8.80465, 16.295475], [3.917845, 5.667885, 19.373895], [4.568882, 7.414272, 17.839132], [3.921009, 5.682617, 16.283802], [4.437137, 2.528349, 19.348819], [5.098329, 4.274292, 17.819141], [4.440151, 2.545428, 16.259024], [5.866315, 10.922046, 19.355791], [5.615677, 1.13223, 17.798801], [5.870284, 10.898824, 16.265446], [0.914279, 6.718655, 19.37912], [1.565763, 8.459621, 17.838672], [0.912065, 6.726367, 16.285782], [1.439225, 3.573964, 19.357139], [2.095712, 5.322996, 17.826632], [1.441078, 3.598961, 16.271373], [1.954769, 0.445707, 19.34677], [2.616604, 2.180717, 17.801756], [1.959273, 0.435653, 16.254139], [8.868417, 9.876619, 19.36802], [0.134822, 0.084198, 17.802812], [8.867245, 9.846031, 16.283871]]}}, "notes_on_the_results": {"warnings": ["Whatever its alignment is said to be, the junction has next to no gap, by HSE06's or r²SCAN's edges or at the k-points of the strained stack. Electrons can then cross between the sheets, which the stack's coarse k-mesh counts badly, so the dipole, the barriers and the type of alignment are unreliable.", "MoO₃ isn't polar when free, but distorts in the stack. By our DFT code's single point on that sheet alone, the vacuum level then rises by 0.04 eV across it (2% of the smaller gap), from the first sheet's side to the second's. The dipole and the barriers leave that step out."]}, "run_times": ["relaxation in r²SCAN+rVV10, in our DFT code (89 atoms): 156 s on 16 vCPUs (Intel Xeon).", "single point in r²SCAN+rVV10, in our DFT code (89 atoms): 198 s on 16 vCPUs (Intel Xeon).", "single point in r²SCAN+rVV10, in our DFT code, 2 runs (33 to 56 atoms): 76 to 109 s each on 8 vCPUs (Intel Xeon)."]}